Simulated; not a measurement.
{"formula": "La2PSe", "space_group": "Pmmn", "property": "plasma frequency and Fermi velocity", "method": {"name": "r²SCAN+rVV10", "program": "The DFT code and BoltzTraP2 26.3.1", "known_error": "In our tests on 28 metals, its plasma frequencies missed the measured ones by 13% in the median and were mostly too high, most of all in the magnets Fe and FeSn, at 1.7 and 2.6 times the measured."}, "notes": ["BoltzTraP2 interpolated the bands from 7502 irreducible k-points. The sums over the Fermi surface are at 300 K, without spin–orbit coupling. The plasma frequency is Drude's, unscreened. All electrons are taken to have one mean free path λ, which isn't calculated. Correlations that make electrons heavier are left out."], "structure": {"origin_choice": 2, "cell": {"a": 4.27, "b": 6.055, "c": 8.619}, "sites": [["La", "2a", 0.25, 0.25, 0.1136], ["La", "2a", 0.25, 0.25, 0.6398], ["P", "2b", 0.25, 0.75, 0.1268], ["Se", "2b", 0.25, 0.75, 0.6224]], "relaxed_in": "r²SCAN+rVV10", "starting_structure": "a calculated one from the Alexandria database"}, "values": {"plasma_frequency_eV": 3.85, "rms_fermi_velocity_1e5_m_per_s": 6.6, "resistivity_times_mean_free_path_1e-16_ohm_m2": 22.7, "lowest_plasma_frequency_eV": 3.11, "highest_plasma_frequency_eV": 4.41, "resistivity_times_mean_free_path_along_best_axis_1e-16_ohm_m2": 18.1, "resistivity_times_mean_free_path_along_worst_axis_1e-16_ohm_m2": 32.2}, "ground_state": {"method": "r²SCAN+rVV10", "program": "dft", "energy_above_hull_meV_per_atom": 6, "magnetic_order": "none"}, "notes_on_the_results": {"notes": ["The plasma frequency is 4.41 eV along b, 3.91 along a and 3.11 along c, with a root mean square of 3.85. On their own k-mesh, these sums have 0.36 states per eV and atom at the Fermi level.", "The resistivity times λ is 18.1 × 10⁻¹⁶ Ω m² along b, 21.9 along a and 32.2 along c, with a harmonic mean of 22.7.", "The remaining notes are on the crystal's structure and ground state.", "The crystal lies 6 meV per atom above another structure of this formula, one from Alexandria in space group R-3m."]}, "run_times": {"this_property": ["r²SCAN+rVV10 single point with band energies, 15 runs (8 atoms, 210 k-points): from 7 s (bands at 69 k-points) to 74 s (bands at 1,875 k-points) on 16 vCPUs (Intel Xeon), summing to 9.4 min.", "BoltzTraP2, band interpolation and Boltzmann transport, 5 runs (8 atoms, 4 bands): from 6 s (69 irreducible k-points) to 64 s (2,728 irreducible k-points) on 4 vCPUs (AMD EPYC), summing to 92 s.", "BoltzTraP2, band interpolation and Boltzmann transport (8 atoms, 4 bands, 7,502 irreducible k-points): 2.9 min on 32 vCPUs (AMD EPYC).", "Together these used 4.2 vCPU-hours."]}}